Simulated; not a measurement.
{"formula": "Na2SO3", "space_group": "P-3", "property": "the formation energy and the cohesive energy", "method": {"name": "the RPA on formation and cohesion, starting from the crystal as relaxed in r²SCAN", "program": "VASP 6.6.1", "as_run": ["VASP calculated the energy by the RPA, with exact exchange, on r²SCAN's orbitals, for the structure that r²SCAN relaxed, and moved no atom."], "by_quantity": ["formation energy, cohesive energy: RPA"], "in_general": "Exact exchange plus correlation in the random-phase approximation (RPA), on r²SCAN's orbitals, for the relaxed crystal, its elements and most free atoms, without vibrations. It takes metals and magnets. In our tests it missed 41 measured formation enthalpies by 0.05 eV per atom on average, and r²SCAN by 0.07. Twelve light insulators' cohesive energies were 0.1 to 0.4 eV per atom below the measurements in Goldzak et al. (2022). VASP gives the exchange and correlation energies. In a second check, our DFT code repeats them for the crystal and most elements, but no free atom. Our own scripts combine and extrapolate runs with several cutoffs, k-meshes, boxes and frozen cores.", "caveats": ["In our tests the RPA bound most nonmagnetic oxides and fluorides too weakly, usually by under 0.1 eV per atom, and at worst by about 0.2.", "The error is judged from the changes with the k-mesh and from tests against a second program. The cohesive energy's error also has an allowance for the free atoms, which is largest, and partly a guess, for an open d shell. Both errors leave out the RPA's own error.", "The RPA's orbitals, r²SCAN's and not PBEsol's, were chosen here partly because they matched measured energies and volumes slightly better, in tests that may have included this crystal.", "In our tests on seven salts of Na, the RPA's formation energies on r²SCAN's orbitals were lower in VASP than in a second program, by 0.02 to 0.04 eV per atom."]}, "notes": ["VASP calculated the energy by the RPA, with exact exchange, on r²SCAN's orbitals, for the structure that r²SCAN relaxed, and moved no atom.", "The error is judged from the changes with the k-mesh and from tests against a second program. The cohesive energy's error also has an allowance for the free atoms, which is largest, and partly a guess, for an open d shell. Both errors leave out the RPA's own error. Between two forms of one formula the elements cancel, which usually leaves an error of 0.01 to 0.025 eV per atom. The calculations went as far as 27 k-points for Na₂SO₃, with reduced cutoffs on the finest mesh."], "caution": "Some of these results are doubtful; see the notes after them.", "values": {"formation_energy_by_the_RPA_in_eV_per_atom": -1.85, "cohesive_energy_by_the_RPA_in_eV_per_atom": 3.86}, "structure": {"cell": {"a": 5.45, "c": 6.051}, "sites": [["Na", "1a", 0, 0, 0], ["Na", "1b", 0, 0, 0.5], ["Na", "2d", "1/3", "2/3", 0.1598], ["S", "2d", "1/3", "2/3", 0.664], ["O", "6g", 0.1213, 0.3809, 0.7669]], "relaxed_in": "r²SCAN", "starting_structure": "a calculated one from the Materials Project"}, "notes_on_the_results": {"notes": ["Formation energy by the RPA: −1.85 ± 0.04 eV per atom, from bcc Na (space group Im-3m), orthorhombic S₈ (space group Fddd) and O₂ molecules, whose energies were found beforehand. In our tests on seven salts of Na, the RPA's formation energies on these orbitals were 0.02 to 0.04 eV per atom lower in VASP than in our DFT code, or 0.04 to 0.09 eV for each Na atom. That form of S is over our size limit for this set-up of the RPA, so its energy is taken as that of rhombohedral S₆ (space group R-3), less the 40 meV per atom by which r²SCAN+rVV10 puts that above it. Solid Na and S are as r²SCAN+rVV10 relaxed them.", "r²SCAN itself gives a formation energy of −1.813 eV per atom. In our tests the RPA bound most nonmagnetic oxides and fluorides too weakly, usually by under 0.1 eV per atom, and at worst by about 0.2.", "Cohesive energy by the RPA: 3.86 ± 0.05 eV per atom, from free atoms, without zero-point motion. For comparison, it gives 1.00 for bcc Na, 2.73 for orthorhombic S₈ and 2.46 for O₂ molecules, in eV per atom.", "r²SCAN itself gives a cohesive energy of 4.08 eV per atom. On the same structure as the RPA, exact exchange alone gives 2.2 eV per atom."], "on_the_method": {"caveats": ["Formation energy by the RPA: −1.85 ± 0.04 eV per atom, from bcc Na (space group Im-3m), orthorhombic S₈ (space group Fddd) and O₂ molecules, whose energies were found beforehand. In our tests on seven salts of Na, the RPA's formation energies on these orbitals were 0.02 to 0.04 eV per atom lower in VASP than in our DFT code, or 0.04 to 0.09 eV for each Na atom. That form of S is over our size limit for this set-up of the RPA, so its energy is taken as that of rhombohedral S₆ (space group R-3), less the 40 meV per atom by which r²SCAN+rVV10 puts that above it."], "uncertainty_of_the_calculation": {"formation energy": "0.04 eV per atom", "cohesive energy": "0.05 eV per atom"}}}, "run_times": {"this_calculation": ["Choice of k-meshes: 1 s on 4 vCPUs (AMD EPYC).", "VASP, r²SCAN ground state, 4 runs (12 atoms): from 19 s (2×2×2 k-mesh) to 59 s (6×6×6 k-mesh) on 16 vCPUs, summing to 2.1 min.", "VASP, RPA@r²SCAN total energy with its ground state (12 atoms, 2×2×2 k-mesh, 540 eV cutoff, all bands, 360 eV response cutoff): 56 min on 32 vCPUs (AMD EPYC).", "VASP, RPA@r²SCAN total energy at reduced cutoffs with its ground state, 2 runs (12 atoms, 400 eV cutoff, bands to 220 eV, 150 eV response cutoff): 1.8 min (2×2×2 k-mesh) and 3.4 min (12 k-points) on 16 vCPUs.", "VASP, RPA@r²SCAN total energy at reduced cutoffs with its ground state (12 atoms, 3×3×3 k-mesh, 400 eV cutoff, bands to 220 eV, 150 eV response cutoff): 11 min on 32 vCPUs (AMD EPYC).", "Together these used 38 vCPU-hours."]}}